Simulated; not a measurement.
{"series": "Responses to fields and strains: Fluorite oxides with 1 Te on cation sites, in a cell of 32 formula units, stress-free", "what_changes": "the host", "about": "These values are gathered from the members' own records, and the series may have further members that aren't given here. A pair of members is compared in the methods that have both. The methods disagree on it if two put it in opposite orders, each by more than any stated margin, and it's otherwise too close to tell if one is within that margin. Signs are counted likewise. A percentage is null where the mean size is within the margin. Agreement between methods doesn't show that they're right.", "quantities": [{"quantity": "the polar phase's mean static permittivity", "methods_and_checks": ["DFT, for one domain at 0 K, from structures that the learned potential PET-MAD proposed. Each functional has its own relaxations. Against measurements, the static permittivity of stress-free cells in r²SCAN+rVV10 had errors of −31 to +145% (8 values) in HfO2 and its alloys and −11 to +27% (6 values) in ZrO2 and its alloys."], "members": [{"member": "Hf0.5Zr0.5O2", "r²SCAN+rVV10": 23.7, "r²SCAN": 24.4, "PBEsol": 25.1, "LDA": 23.6, "HSE06": 23.3}, {"member": "HfO2", "r²SCAN+rVV10": 21.8, "r²SCAN": 22.5, "PBEsol": 23.2, "LDA": 22.0, "HSE06": 21.5}, {"member": "ZrO2", "r²SCAN+rVV10": 25.6, "r²SCAN": 26.4, "PBEsol": 27.1, "LDA": 25.3, "HSE06": 25.2}], "agreement": {"margin": 0.3, "all methods": {"on_each_member's_sign": {"agree": 3, "disagree": 0}, "on_each_pair's_order": {"agree": 3, "disagree": 0}}, "r²SCAN against r²SCAN+rVV10": {"on_each_member's_sign": {"agree": 3, "disagree": 0}, "on_each_pair's_order": {"agree": 3, "disagree": 0}, "mean_difference": 0.733, "mean_absolute_difference_as_percent_of_the_mean_size": 3.1, "mean_absolute_difference_in_changes_between_members_as_percent_of_their_mean_size": 2.6}, "PBEsol against r²SCAN+rVV10": {"on_each_member's_sign": {"agree": 3, "disagree": 0}, "on_each_pair's_order": {"agree": 3, "disagree": 0}, "mean_difference": 1.43, "mean_absolute_difference_as_percent_of_the_mean_size": 6.0, "mean_absolute_difference_in_changes_between_members_as_percent_of_their_mean_size": 2.6}, "LDA against r²SCAN+rVV10": {"on_each_member's_sign": {"agree": 3, "disagree": 0}, "on_each_pair's_order": {"agree": 3, "disagree": 0}, "mean_difference": -0.0667, "mean_absolute_difference_as_percent_of_the_mean_size": 0.8, "mean_absolute_difference_in_changes_between_members_as_percent_of_their_mean_size": 13.2}, "HSE06 against r²SCAN+rVV10": {"on_each_member's_sign": {"agree": 3, "disagree": 0}, "on_each_pair's_order": {"agree": 3, "disagree": 0}, "mean_difference": -0.367, "mean_absolute_difference_as_percent_of_the_mean_size": 1.5, "mean_absolute_difference_in_changes_between_members_as_percent_of_their_mean_size": 2.6}}}, {"quantity": "the polar phase's e33, in C/m²", "methods_and_checks": ["DFT, for one domain at 0 K, from structures that the learned potential PET-MAD proposed. Each functional has its own relaxations. Signs are for an axis along the polarisation, as counted from the fluorite structure. This quantity wasn't checked against measurements in HfO2 or ZrO2."], "members": [{"member": "Hf0.5Zr0.5O2", "r²SCAN+rVV10": -1.33, "r²SCAN": -1.2, "PBEsol": -1.29, "LDA": -1.46, "HSE06": -1.17}, {"member": "HfO2", "r²SCAN+rVV10": -1.23, "r²SCAN": -1.12, "PBEsol": -1.21, "LDA": -1.34, "HSE06": -1.13}, {"member": "ZrO2", "r²SCAN+rVV10": -1.42, "r²SCAN": -1.26, "PBEsol": -1.38, "LDA": -1.59, "HSE06": -1.2}], "agreement": {"margin": 0.015, "all methods": {"on_each_member's_sign": {"agree": 3, "disagree": 0}, "on_each_pair's_order": {"agree": 3, "disagree": 0}}, "r²SCAN against r²SCAN+rVV10": {"on_each_member's_sign": {"agree": 3, "disagree": 0}, "on_each_pair's_order": {"agree": 3, "disagree": 0}, "mean_difference": 0.133, "mean_absolute_difference_as_percent_of_the_mean_size": 10.1, "mean_absolute_difference_in_changes_between_members_as_percent_of_their_mean_size": 26.3}, "PBEsol against r²SCAN+rVV10": {"on_each_member's_sign": {"agree": 3, "disagree": 0}, "on_each_pair's_order": {"agree": 3, "disagree": 0}, "mean_difference": 0.0333, "mean_absolute_difference_as_percent_of_the_mean_size": 2.5, "mean_absolute_difference_in_changes_between_members_as_percent_of_their_mean_size": 10.5}, "LDA against r²SCAN+rVV10": {"on_each_member's_sign": {"agree": 3, "disagree": 0}, "on_each_pair's_order": {"agree": 3, "disagree": 0}, "mean_difference": -0.137, "mean_absolute_difference_as_percent_of_the_mean_size": 10.3, "mean_absolute_difference_in_changes_between_members_as_percent_of_their_mean_size": 31.6}, "HSE06 against r²SCAN+rVV10": {"on_each_member's_sign": {"agree": 3, "disagree": 0}, "on_each_pair's_order": {"agree": 3, "disagree": 0}, "mean_difference": 0.16, "mean_absolute_difference_as_percent_of_the_mean_size": 12.1, "mean_absolute_difference_in_changes_between_members_as_percent_of_their_mean_size": 63.2}}}, {"quantity": "the polar phase's d33 with its plane clamped, in pm/V", "methods_and_checks": ["DFT, for one domain at 0 K, from structures that the learned potential PET-MAD proposed. Each functional has its own relaxations. Signs are for an axis along the polarisation, as counted from the fluorite structure. This quantity wasn't checked against measurements in HfO2 or ZrO2."], "members": [{"member": "Hf0.5Zr0.5O2", "r²SCAN+rVV10": -3.52, "r²SCAN": -3.14, "PBEsol": -3.52, "LDA": -3.86, "HSE06": -2.98}, {"member": "HfO2", "r²SCAN+rVV10": -3.1, "r²SCAN": -2.8, "PBEsol": -3.17, "LDA": -3.38, "HSE06": -2.8}, {"member": "ZrO2", "r²SCAN+rVV10": -3.9, "r²SCAN": -3.41, "PBEsol": -3.87, "LDA": -4.33, "HSE06": -3.13}], "agreement": {"margin": 0.05, "all methods": {"on_each_member's_sign": {"agree": 3, "disagree": 0}, "on_each_pair's_order": {"agree": 3, "disagree": 0}}, "r²SCAN against r²SCAN+rVV10": {"on_each_member's_sign": {"agree": 3, "disagree": 0}, "on_each_pair's_order": {"agree": 3, "disagree": 0}, "mean_difference": 0.39, "mean_absolute_difference_as_percent_of_the_mean_size": 11.1, "mean_absolute_difference_in_changes_between_members_as_percent_of_their_mean_size": 23.7}, "PBEsol against r²SCAN+rVV10": {"on_each_member's_sign": {"agree": 3, "disagree": 0}, "on_each_pair's_order": {"agree": 3, "disagree": 0}, "mean_difference": -0.0133, "mean_absolute_difference_as_percent_of_the_mean_size": 1.0, "mean_absolute_difference_in_changes_between_members_as_percent_of_their_mean_size": 12.5}, "LDA against r²SCAN+rVV10": {"on_each_member's_sign": {"agree": 3, "disagree": 0}, "on_each_pair's_order": {"agree": 3, "disagree": 0}, "mean_difference": -0.35, "mean_absolute_difference_as_percent_of_the_mean_size": 10.0, "mean_absolute_difference_in_changes_between_members_as_percent_of_their_mean_size": 18.8}, "HSE06 against r²SCAN+rVV10": {"on_each_member's_sign": {"agree": 3, "disagree": 0}, "on_each_pair's_order": {"agree": 3, "disagree": 0}, "mean_difference": 0.537, "mean_absolute_difference_as_percent_of_the_mean_size": 15.3, "mean_absolute_difference_in_changes_between_members_as_percent_of_their_mean_size": 58.7}}}, {"quantity": "the tetragonal phase's mean static permittivity", "methods_and_checks": ["DFT, for one domain at 0 K, from structures that the learned potential PET-MAD proposed. Each functional has its own relaxations. Against measurements, the static permittivity of stress-free cells in r²SCAN+rVV10 had errors of −31 to +145% (8 values) in HfO2 and its alloys and −11 to +27% (6 values) in ZrO2 and its alloys."], "members": [{"member": "Hf0.5Zr0.5O2", "note": "In HSE06 the tetragonal cell has distorted with the cell's own period, and only 42% of the Hf and Zr that could have eight bonds keep them. That can halve its permittivity. The other methods are in a less distorted form.", "r²SCAN+rVV10": 62.1, "r²SCAN": 86.6, "PBEsol": 64.7, "LDA": 50.4, "HSE06": 30.7}, {"member": "HfO2", "note": "In r²SCAN+rVV10, r²SCAN, PBEsol and HSE06 the tetragonal cell has distorted with the cell's own period, and only 26 to 71% of the Hf and Zr that could have eight bonds keep them. That can halve its permittivity. The other methods are in a less distorted form. In r²SCAN+rVV10 the tetragonal cell would deform if it were wholly free, so its permittivity is only that of a held cell. The other methods weren't tested for that. The tetragonal phase's ions don't respond linearly to fields of ±1 MV/cm in r²SCAN+rVV10, so its linear values may hold only for much smaller ones. The tetragonal phase's atoms moved further after its cell was relaxed, which leaves a stress of 0.8 GPa in r²SCAN+rVV10.", "PBEsol": 34.7, "LDA": 59.6, "HSE06": 28.1}, {"member": "ZrO2", "r²SCAN+rVV10": 50.0, "r²SCAN": 58.3, "PBEsol": 53.3, "LDA": 49.0, "HSE06": 55.1}]}, {"quantity": "the monoclinic phase's mean static permittivity", "methods_and_checks": ["DFT, for one domain at 0 K, from structures that the learned potential PET-MAD proposed. Each functional has its own relaxations. Against measurements, the static permittivity of stress-free cells in r²SCAN+rVV10 had errors of −31 to +145% (8 values) in HfO2 and its alloys and −11 to +27% (6 values) in ZrO2 and its alloys."], "members": [{"member": "Hf0.5Zr0.5O2", "r²SCAN+rVV10": 19.1, "r²SCAN": 19.4, "PBEsol": 20.2, "LDA": 19.2, "HSE06": 18.6}, {"member": "HfO2", "r²SCAN+rVV10": 17.9, "r²SCAN": 18.3, "PBEsol": 19.0, "LDA": 18.2, "HSE06": 17.5}, {"member": "ZrO2", "r²SCAN+rVV10": 20.3, "r²SCAN": 20.6, "PBEsol": 21.3, "LDA": 20.2, "HSE06": 19.7}], "agreement": {"margin": 0.2, "all methods": {"on_each_member's_sign": {"agree": 3, "disagree": 0}, "on_each_pair's_order": {"agree": 3, "disagree": 0}}, "r²SCAN against r²SCAN+rVV10": {"on_each_member's_sign": {"agree": 3, "disagree": 0}, "on_each_pair's_order": {"agree": 3, "disagree": 0}, "mean_difference": 0.333, "mean_absolute_difference_as_percent_of_the_mean_size": 1.7, "mean_absolute_difference_in_changes_between_members_as_percent_of_their_mean_size": 4.2}, "PBEsol against r²SCAN+rVV10": {"on_each_member's_sign": {"agree": 3, "disagree": 0}, "on_each_pair's_order": {"agree": 3, "disagree": 0}, "mean_difference": 1.07, "mean_absolute_difference_as_percent_of_the_mean_size": 5.6, "mean_absolute_difference_in_changes_between_members_as_percent_of_their_mean_size": 4.2}, "LDA against r²SCAN+rVV10": {"on_each_member's_sign": {"agree": 3, "disagree": 0}, "on_each_pair's_order": {"agree": 3, "disagree": 0}, "mean_difference": 0.1, "mean_absolute_difference_as_percent_of_the_mean_size": 0.9, "mean_absolute_difference_in_changes_between_members_as_percent_of_their_mean_size": 16.7}, "HSE06 against r²SCAN+rVV10": {"on_each_member's_sign": {"agree": 3, "disagree": 0}, "on_each_pair's_order": {"agree": 3, "disagree": 0}, "mean_difference": -0.5, "mean_absolute_difference_as_percent_of_the_mean_size": 2.6, "mean_absolute_difference_in_changes_between_members_as_percent_of_their_mean_size": 8.3}}}]}